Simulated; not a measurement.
{"formula": "MnH2CPO6", "space_group": "C2/m", "property": "relaxed structure and formation energy", "method": {"name": "r²SCAN+U (U = 1.7 eV on Mn)", "program": "dft", "known_error": "On oxides and halides with a U in our tests, it missed measured formation enthalpies by 0.03 eV per atom and volumes by 1% on average. Its competing phases and elements may have used any of our builds. Put on one zero, their energies agreed within 0.13 meV per atom in nine of ten, but about one magnetic run in fifty ended in another state."}, "notes": ["The hull is built from a list of measured and predicted phases of these elements, in the same method. Most of those were relaxed by a learned potential and then loosely by DFT, which in a few left the potential's cell as it was.", "The energies of the metals with a U, and of O₂, F₂ and Cl₂, each have a shift that is fitted to measured formation enthalpies.", "A label such as O1 counts that element's sites, in the structure's order.", "Our list of phases has no other structure of this formula, so none was compared.", "Its gap is called direct or indirect in the zone of the magnetic cell, which is twice as large as the crystal's primitive cell and folds its bands.", "In our tests on oxides of divalent Mn or Ni, the gap in r²SCAN with a U was mostly too narrow, by up to 1.8 eV.", "r²SCAN+U can choose the wrong magnetic order, or give one to a crystal that really has none."], "values": {"formation_energy_eV_per_atom": -1.808, "energy_above_hull_meV_per_atom": 25, "band_gap_eV": 3.31, "gap_is_direct": false, "least_direct_gap_eV": 3.33, "density_g_per_cm3": 2.81, "volume_Å3_per_atom": 10.51, "magnetic_order": "antiferromagnetic", "kind_of_order_is_decided_in_this_method": true, "net_moment_μB_per_formula_unit": 0.0, "dimensions_of_bonding": 3, "is_polar": false, "nearest_neighbours_Å": {"H–O": 0.99, "C–O": 1.25, "P–O": 1.52, "Mn–O": 2.15}, "neighbours": {"Mn": "6 O (2 at 2.15, 2 at 2.22 and 2 at 2.27 Å)", "H": "1 O at 0.99 Å, facing 1 O at 1.64 Å (O–H···O 164°)", "C": "2 O at 1.25 Å (127° apart) and 1 C at 1.55 Å", "P": "4 O (2 at 1.52 and 2 at 1.56 Å)", "O1": "1 P at 1.52 Å and 2 Mn at 2.15 and 2.27 Å", "O2": "1 C at 1.25 Å and 1 Mn at 2.22 Å (C–O–Mn 116°)", "O3": "1 H at 0.99 Å and 1 P at 1.56 Å"}, "shortest_distances_of_other_pairs_Å": {"Mn–Mn": 3.47}, "lowest_mixture_of_other_formulas": [{"formula": "Mn(H2PO4)2·2H2O", "space_group": "P2_1/c", "share_of_atoms": 0.477, "formation_energy_eV_per_atom": -1.692, "structure_is_from": "the Materials Project"}, {"formula": "Mn2P2O7", "space_group": "C2/m", "share_of_atoms": 0.25, "formation_energy_eV_per_atom": -2.459}, {"formula": "CO2", "space_group": "Pa-3", "share_of_atoms": 0.136, "formation_energy_eV_per_atom": -1.463, "structure_is_from": "the Materials Project"}, {"formula": "MnCO3", "space_group": "R-3c", "share_of_atoms": 0.114, "formation_energy_eV_per_atom": -1.855, "structure_is_from": "the Materials Project"}, {"formula": "C", "share_of_atoms": 0.023}], "energy_above_that_mixture_meV_per_atom": 25}, "structure": {"cell": {"a": 5.999, "b": 15.053, "c": 5.517, "beta": 111.87}, "sites": [["Mn", "4g", 0, 0.1922, 0], ["H", "8j", 0.2213, 0.4049, 0.3228], ["C", "4i", 0.103, 0, 0.9478], ["P", "4h", 0, 0.329, 0.5], ["O", "8j", 0.1114, 0.2758, 0.7503], ["O", "8j", 0.1787, 0.0744, 0.9106], ["O", "8j", 0.2084, 0.39, 0.4926]], "relaxed_in": "r²SCAN+U (U = 1.7 eV on Mn)", "before_relaxation": {"source": "a measured one from the Crystallography Open Database", "space_group": "C2/m", "cell": {"a": 6.046, "b": 15.064, "c": 5.511, "beta": 112.15}, "sites": [["Mn", "4g", 0, 0.1922, 0], ["H", "8j", 0.2115, 0.4003, 0.3815], ["C", "4i", 0.1019, 0, 0.9453], ["P", "4h", 0, 0.3291, 0.5], ["O", "8j", 0.111, 0.2759, 0.7504], ["O", "8j", 0.1748, 0.0744, 0.9072], ["O", "8j", 0.2048, 0.3902, 0.494]]}}, "measured": ["Measured at an unlisted temperature: a = 6.046 Å, b = 15.064 Å, c = 5.511 Å and β = 112.15° (Inorganic Chemistry, 2004; COD 4310339). The relaxed volume is 0.6% smaller. In the measured cell, the relaxed fractional coordinates put every atom but H within 0.03 Å of its measured place, and every H within 0.36 Å. A measured place of H is often rough, above all where it was found with X-rays, which hardly see H and put it too near the atom that it is bonded to."], "notes_on_the_results": {"notes": ["DFT reaches this structure both by itself and after a learned potential has taken the relaxation's first steps. No distortion of lower symmetry was looked for, except any that an order of spins or orbitals brings, so the crystal may be unstable against one.", "Through its 6 O, Mn shares edges with 2 Mn, and corners with 4 P. Through its 4 O, P shares corners with 4 Mn. That count leaves out C.", "The formation energy is relative to Mn's fitted energy, H₂ molecules, graphite, black P (measured enthalpies usually start from red P or else from white P, which lies higher) and O₂'s fitted energy.", "The relaxed crystal is itself among the listed phases, one from the Materials Project, and the Materials Project or the COD lists a sample in its space group.", "Occupations of the d shells' natural orbitals, out of 1 for each spin, with U = 1.7 eV on Mn: Mn, majority 1.00 × 3, 0.99 × 2 and minority 0.07, 0.06, 0.03, 0.02 × 2."]}, "run_times": {"relaxation_and_ground_state": ["The learned potential PET-OMat, first guess at the structure, which DFT may not use (22 atoms): 11 s on 4 vCPUs (AMD EPYC).", "r²SCAN+U single point, 7 runs (22 atoms, spin-polarised): from 16 s (40 k-points) to 26 s (40 k-points, light settings) on 4 vCPUs (AMD EPYC), summing to 2.4 min.", "r²SCAN+U single point, 12 runs (spin-polarised): from 10 s (44 atoms, 20 k-points, light settings) to 24 s (44 atoms, 96 k-points) on 16 vCPUs (AMD EPYC), summing to 2.8 min.", "r²SCAN+U relaxation, 2 runs (22 atoms, spin-polarised): 14 s (40 k-points, 8 steps) and 17 s (32 k-points, 9 steps) on 16 vCPUs (AMD EPYC).", "r²SCAN+U single point with band energies, 2 runs (44 atoms, 96 k-points, spin-polarised): 40 s (bands at 45 k-points) and 57 s (bands at 26 k-points) on 16 vCPUs.", "Together these used 89 vCPU-minutes."]}}